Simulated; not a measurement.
{"formula": "Cs3FeBr5", "space_group": "I4/mcm", "property": "lattice thermal conductivity", "of": {"temperature_K": 600}, "method": {"name": "the phonons' Boltzmann equation with three-phonon, four-phonon and isotope scattering but none by spins, and wave-like tunnelling between branches, on forces from r²SCAN+U+rVV10", "program": "The DFT code, phono3py 4.13 and FourPhonon 1.3, with our own scripts for the force constants", "known_error": "In our tests near 300 K, some in PBEsol, crystals that were too anharmonic for this method or had imaginary modes came out at 0.3 to 4 times the measured value."}, "notes": ["The crystal is taken as perfectly ordered, and any mixing of its elements on one kind of site, as in a solid solution, would usually lower the conductivity, and greatly if their masses differ widely.", "The forces are those of the ferromagnetic state that was calculated, at 0 K. Heat that the spins carry is left out, and so is their scattering of phonons. That scattering would lower the lattice's part, above all where the spins are disordered. In our test at 300 K, MnF₂, MnO and MnTe, and NiO and Fe₂O₃ with a U, came out at 0.7 to 1.4 times their measured conductivities, but Cr₂O₃ at 3.4 times.", "An element's sites are numbered in the order in which the structure lists them.", "Wavevectors q are in the reciprocal axes of the conventional cell.", "The remaining notes are on the crystal's structure and ground state.", "In our tests on five chlorides and bromides, the gap in r²SCAN with a U was up to 1.5 eV too narrow.", "r²SCAN+U+rVV10 can choose the wrong magnetic order, or give one to a crystal that really has none."], "caution": "Some of these results are doubtful; see the notes after them.", "values": {"conductivity_W_per_m_K": null}, "structure": {"cell": {"a": 9.426, "c": 15.437}, "sites": [["Cs", "4a", 0, 0, 0.25], ["Cs", "8h", 0.157, 0.657, 0], ["Fe", "4b", 0, 0.5, 0.25], ["Br", "4c", 0, 0, 0], ["Br", "16l", 0.1467, 0.6467, 0.3457]], "relaxed_in": "r²SCAN+U+rVV10 (U = 2.5 eV on Fe)", "starting_structure": "a calculated one from the Materials Project"}, "ground_state": {"method": "r²SCAN+U+rVV10", "program": "dft", "energy_above_hull_meV_per_atom": 10, "magnetic_order": "ferromagnetic", "kind_of_order_is_decided_in_this_method": false}, "notes_on_the_results": {"notes": ["The conductivity isn't settled, since in displacements as large as thermal motion's at 600 K the cubic forces are 44.1% of the harmonic ones, and we trust force constants of the lattice at rest only up to 30%. The fitted force constants give no imaginary phonon.", "Its phonons' widths are on average 24.5% of their frequencies, counting none as over 100%, where we trust this perturbation theory only up to 8%. Without four-phonon scattering, whose calculated rates are unsure once they are so high, the mean width would be 9.1%. The solution itself came to 0.20 W/(m K), as a mean over directions. That and the figures below may be far off, and count as no values. In our tests, crystals that were too anharmonic mostly came out at 0.4 to 0.9 times their measured conductivities, but CuI at 4 times. The force constants were fitted to the forces in 66 randomly displaced supercells, with Born charges found by perturbation theory with PBEsol+U, on the crystal as relaxed in that, with a U of 3.5 eV on Fe.", "By direction, the solution came to 0.20 W/(m K) in the plane of a and b, and 0.22 along c.", "The heat capacity is 1.08 MJ/(m³ K). In displacements as large as classical thermal motion's, the cubic forces are 44% of the harmonic ones. The strongest bonds set that figure, which says little of a loosely held atom. Over all the modes, most of which carry little heat, the phonons' widths are on average 24.5% of their frequencies, and would be 9.1% without four-phonon scattering. Four-phonon collisions make 32% of the scattering of those that carry the heat.", "Half of the heat is carried by phonons below 21 cm⁻¹, and nine tenths below 64, in a spectrum that reaches 259 and whose widest gap runs from 104 to 175. Half is carried by free paths of over 2.3 nm, in modes that hold 0.88% of the heat capacity. Half is carried by phonons that are faster than 1.4 km/s, and half by those that live longer than 1.5 ps. These medians follow whichever modes still carry the heat, so more scattering can raise them.", "By frequency, in steps of 10 cm⁻¹ from zero, the shares of the heat are 13, 35, 25, 8, 3, 3, 4 and 3%, with 5% above 80. By branch, counted from the lowest at each wavevector, the first 6 carry 22, 27, 21, 5, 2 and 2%, and the other 48 together 21%.", "These are the 8 modes with the largest shares of the heat on this mesh of 490 wavevectors, each with its number of equivalent wavevectors, its frequency, speed and lifetime, and their joint share: branch 3 at q = (1/7, 0, 0), ×4, 11 cm⁻¹, 2.2 km/s, 6.2 ps, 4.1%; branch 3 at q = (1/7, 0, 1/5), ×8, 17 cm⁻¹, 2.5 km/s, 2.9 ps, 3.8%; branch 2 at q = (1/7, 0, 0), ×4, 8 cm⁻¹, 1.6 km/s, 10 ps, 3.8%; branch 2 at q = (1/7, 0, 1/5), ×8, 10 cm⁻¹, 1.5 km/s, 6.5 ps, 3.2%; branch 1 at q = (1/7, 0, 0), ×4, 7 cm⁻¹, 1.4 km/s, 11 ps, 3.2%; branch 2 at q = (0, 0, 1/5), ×2, 7 cm⁻¹, 1.6 km/s, 13 ps, 1.9%; branch 1 at q = (0, 0, 1/5), ×2, 7 cm⁻¹, 1.6 km/s, 13 ps, 1.9%; branch 3 at q = (1/7, 1/7, 0), ×4, 17 cm⁻¹, 2.3 km/s, 3.3 ps, 1.9%. The modes nearest Γ also stand for the longer waves that the mesh misses, so their shares, and those of the lowest frequencies, depend on the mesh. The four-phonon rates are sampled at random, so the lifetime and share of a mode that is scattered mostly that way can be far off.", "It would be 27% higher without four-phonon scattering, the same with one isotope of each element, and the same by relaxation times. Tunnelling between modes gives 65% of it, or 0.13 W/(m K), which is left out of the shares of the heat above. Our own correction for the longest sound waves, which phono3py's mesh samples poorly, gives 5% of the conductivity. In grains of 100 nm, whose walls scatter every phonon, it is 0.20 W/(m K), or 100% as much. That includes 0.13 W/(m K) of tunnelling, which was calculated again with the walls' scattering added to the modes' widths. Of the heat in those grains, tunnelling aside, half is carried below 21 cm⁻¹ and nine tenths below 65, and the lowest three branches carry 68%. With tunnelling, the conductivity within such a grain is 0.19 W/(m K) along a, 0.19 along b and 0.21 along c. Tunnelling isn't calculated again for the mean values without four-phonon scattering and with one isotope of each element, but is held at 0.13 W/(m K).", "By the fitted force constants, the lowest optical mode at Γ is 23 cm⁻¹, with 50% of its kinetic energy on Br (50% on Br2), 36% on Cs (35% on Cs2) and 14% on Fe; and the lowest mode of the waves that double the cell, at q = (1/2, 1/2, 0), is 17 cm⁻¹, with 58% of its kinetic energy on Br (47% on Br2 and 11% on Br1), 30% on Cs (30% on Cs2) and 11% on Fe. Under 40 cm⁻¹ the fit can be off by tens of cm⁻¹, and can hide a weak instability. A mode can be low because its atoms are heavy, so these shares needn't show which atom is held most loosely.", "At 600 K its phonons are strongly damped. Heat then also shifts their frequencies, which is left out, and can change the value by a third or more.", "A separate calculation of its harmonic spectrum, by frozen waves, found no imaginary mode at its own wavevectors.", "The remaining notes are on the crystal's structure and ground state.", "The magnetic order is undecided, since the lowest states are too close to rank with confidence.", "The gap depends on the order: in r²SCAN+U+rVV10 and on the same k-points, another state, with opposed spins and no net moment, has a gap that is 0.08 eV wider."]}, "run_times": {"this_property": ["Drawing of randomly displaced supercells: 1 s on 4 vCPUs (AMD EPYC).", "r²SCAN+U+rVV10 single point, 70 runs (spin-polarised): from 25 s (54 atoms, 2 k-points) to 2.0 min (90 atoms, 4 k-points) on 16 vCPUs (AMD EPYC), summing to 76 min.", "PBEsol+U single point, 4 runs (18 atoms, spin-polarised): from 10 s (2×2×2 k-mesh, light settings) to 17 s (16 k-points) on 4 vCPUs (AMD EPYC), summing to 52 s.", "PBEsol+U search for the lowest filling of the orbitals, 2 runs (18 atoms, 9 k-points, spin-polarised, light settings): 11 s to 3.0 min each on 4 vCPUs (AMD EPYC).", "PBEsol+U relaxation (18 atoms, 16 k-points, spin-polarised, 5 steps): 29 s on 4 vCPUs (AMD EPYC).", "PBEsol+U relaxation (18 atoms, 75 k-points, spin-polarised, 2 steps): 15 s on 16 vCPUs (AMD EPYC).", "PBEsol+U single point with band energies, 2 runs (18 atoms, 75 k-points, spin-polarised): 16 s (bands at 16 k-points) and 20 s (bands at 32 k-points) on 16 vCPUs (AMD EPYC).", "PBEsol+U DFPT permittivity and Born charges with their ground state (18 atoms, 3×3×3 k-mesh, further k-points of its own for the field's response, spin-polarised): 92 s on 16 vCPUs (AMD EPYC).", "phono3py and FourPhonon, phonon Boltzmann transport with three-phonon scattering and randomly sampled four-phonon processes, after a fit of force constants to given forces (18 atoms, 490 three-phonon q-points): 3.1 min on 16 vCPUs (Intel Xeon).", "Together these used 22 vCPU-hours."]}}